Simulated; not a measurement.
{"formula": "Ba3SrOs2O9", "space_group": "P-3m1", "property": "band gap", "method": {"name": "HSE06, without phonons or spin–orbit coupling", "program": "dft", "known_error": "In our one test on a magnet of a 4d or 5d metal HSE06's gap was about 2 eV wider than the measured one, and in 44 magnetic insulators of 3d metals it missed by 0.7 eV on average."}, "notes": ["Spin–orbit coupling, which is left out, may change this gap.", "The remaining notes are on the crystal's structure and ground state.", "The magnetic orders were compared without spin–orbit coupling, which is strong on Os, and can change which is lowest.", "r²SCAN can choose the wrong magnetic order, or give one to a crystal that really has none."], "values": {"band_gap_eV": 2.43, "gap_type": "indirect", "valence_top_at": "L", "conduction_bottom_at": "M", "least_direct_gap_eV": 2.49, "least_direct_gap_at": "M", "band_gap_with_spin_orbit_eV": null}, "structure": {"cell": {"a": 5.896, "c": 7.352}, "sites": [["Ba", "1a", 0, 0, 0], ["Ba", "2d", "1/3", "2/3", 0.3246], ["Sr", "1b", 0, 0, 0.5], ["Os", "2d", "1/3", "2/3", 0.847], ["O", "3e", 0.5, 0, 0], ["O", "6i", 0.1818, 0.8182, 0.697]], "relaxed_in": "r²SCAN", "starting_structure": "a guess, made by putting other elements into another crystal's structure, and relaxing or resizing it with learned potentials"}, "ground_state": {"method": "r²SCAN", "program": "dft", "energy_above_hull_meV_per_atom": 0, "band_gap_eV": 1.17, "band_gap_with_spin_orbit_eV": 1.04, "magnetic_order": "antiferromagnetic"}, "notes_on_the_results": {"notes": ["HSE06 with spin–orbit coupling isn't set up here for magnets. The change that the coupling makes in r²SCAN would leave a gap of 2.30 eV, but what it does to this partly filled shell there needn't hold in HSE06."]}, "run_times": {"this_property": ["HSE06 single point with band energies (15 atoms, 36 k-points, bands at 3 k-points, spin-polarised): 28 s on 16 vCPUs (AMD EPYC)."]}}